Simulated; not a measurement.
{"formula": "BaSrAuGe2Si", "space_group": "Fmmm", "property": "plasma frequency and Fermi velocity", "method": {"name": "r²SCAN", "program": "The DFT code and BoltzTraP2 26.3.1", "known_error": "In our tests on 28 metals, its plasma frequencies missed the measured ones by 13% in the median and were mostly too high, most of all in the magnets Fe and FeSn, at 1.7 and 2.6 times the measured."}, "notes": ["BoltzTraP2 interpolated the bands from 832 irreducible k-points. The sums over the Fermi surface are at 300 K, without spin–orbit coupling. The plasma frequency is Drude's, unscreened. All electrons are taken to have one mean free path λ, which isn't calculated. Correlations that make electrons heavier are left out."], "values": {"plasma_frequency_eV": 1.65, "rms_fermi_velocity_1e5_m_per_s": 4.39, "resistivity_times_mean_free_path_1e-16_ohm_m2": 80.7, "lowest_plasma_frequency_eV": 1.29, "highest_plasma_frequency_eV": 1.93, "resistivity_times_mean_free_path_along_best_axis_1e-16_ohm_m2": 58.4, "resistivity_times_mean_free_path_along_worst_axis_1e-16_ohm_m2": 140}, "structure": {"cell": {"a": 8.629, "b": 9.68, "c": 14.914}, "sites": [["Ba", "8h", 0, 0.2498, 0], ["Sr", "8f", 0.25, 0.25, 0.25], ["Au", "8i", 0, 0, 0.1744], ["Ge", "16n", 0.2454, 0, 0.415], ["Si", "8i", 0, 0, 0.3352]], "relaxed_in": "r²SCAN", "starting_structure": "a calculated one from the Open Quantum Materials Database"}, "ground_state": {"method": "r²SCAN", "program": "dft", "energy_above_hull_meV_per_atom": 8, "magnetic_order": "none"}, "notes_on_the_results": {"notes": ["The plasma frequency is 1.93 eV along c, 1.67 along a and 1.29 along b, with a root mean square of 1.65. On their own k-mesh, these sums have 0.14 states per eV and atom at the Fermi level.", "The resistivity times λ is 58.4 × 10⁻¹⁶ Ω m² along c, 77.5 along a and 140 along b, with a harmonic mean of 80.7."]}, "run_times": {"this_property": ["r²SCAN single point with band energies, 7 runs (12 atoms, 144 k-points): from 9 s (bands at 48 k-points) to 42 s (bands at 832 k-points) on 16 vCPUs, summing to 2.9 min.", "BoltzTraP2, band interpolation and Boltzmann transport, 4 runs (12 atoms, 6 bands): from 3 s (48 irreducible k-points) to 6 s (832 irreducible k-points) on 4 vCPUs (AMD EPYC), summing to 17 s.", "Together these used 48 vCPU-minutes."]}}